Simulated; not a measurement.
{"series": "Monolayers with Re on the site of a cation beside O on the site of an anion", "what_changes": "the host", "about": "These values are gathered from the members' own records, and the series may have further members that aren't given here. A pair of members is compared in the methods that have both. The methods disagree on it if two put it in opposite orders, each by more than any stated margin, and it's otherwise too close to tell if one is within that margin. Signs are counted likewise. A percentage is null where the mean size is within the margin. Agreement between methods doesn't show that they're right.", "quantities": [{"quantity": "the neutral defect's formation energy, with every element from its own phase, in eV", "methods_and_checks": ["Plane-wave DFT, of single defects or pairs in free-standing monolayers, in cells of 72 to 252 sites at Γ, with no spin–orbit coupling. Each charge's lowest shape and spin was searched for, and charged cells are corrected to a lone defect. HSE06, r²SCAN+rVV10 and rev-vdW-DF2 are relaxed on their own lattices. The screened hybrid, whose exact exchange follows the sheet's screening, is a single point on HSE06's structure. X_Y is X on a site of Y, v a vacancy, ad an adatom and i an interstitial. The levels missed their lab check, by about 15% of the gap against 12 that were measured on substrates, and ordered those no better than chance. HSE06's type of doping was right in 24 of 26 cases. No formation energy was checked against a measurement."], "members": [{"member": "Re_Mo–O_S in MoS₂", "note": "Its reservoir is a metal that HSE06 suits poorly.", "HSE06": 0.99, "r²SCAN+rVV10": 0.71, "rev-vdW-DF2": 0.67}, {"member": "Re_W–O_Se in WSe₂", "note": "Its reservoir is a metal that HSE06 suits poorly.", "HSE06": 0.27, "r²SCAN+rVV10": -0.06, "rev-vdW-DF2": -0.11}, {"member": "Re_Mo–O_Se in MoSe₂", "note": "Its reservoir is a metal that HSE06 suits poorly.", "HSE06": 0.68, "r²SCAN+rVV10": 0.41, "rev-vdW-DF2": 0.3}, {"member": "Re_Mo–O_Te in MoTe₂", "note": "Its reservoir is a metal that HSE06 suits poorly.", "HSE06": 0.0, "r²SCAN+rVV10": -0.29, "rev-vdW-DF2": -0.37}, {"member": "Re_B–O_N in h-BN", "note": "Its reservoir is a metal that HSE06 suits poorly. The defect bends or strains the whole cell, so its energies depend on the cell's size, and a substrate would change them. In HSE06 at the charges 0 and -1 the O is bonded only to the Re, so the pair's name fits poorly there.", "HSE06": 6.11, "r²SCAN+rVV10": 6.18, "rev-vdW-DF2": 5.94}, {"member": "Re_Hf–O_S in HfS₂", "note": "Its reservoir is a metal that HSE06 suits poorly.", "HSE06": 2.81, "r²SCAN+rVV10": 2.82, "rev-vdW-DF2": 2.7}, {"member": "Re_Pt–O_Se in PtSe₂", "note": "Its reservoir is a metal that HSE06 suits poorly. The defect overlaps its images, so this value depends on the cell's size. In r²SCAN+rVV10 it moves by +0.14 eV from Γ to the zone's boundary. In HSE06 at the charges +1, 0 and -1 the O is bonded only to the Re, so the pair's name fits poorly there.", "HSE06": 1.21, "r²SCAN+rVV10": 0.87, "rev-vdW-DF2": 0.64}], "agreement": {"margin": 0.1, "all methods": {"on_each_member's_sign": {"agree": 5, "disagree": 1, "too_close_to_tell": 1}, "on_each_pair's_order": {"agree": 20, "disagree": 0, "too_close_to_tell": 1}}, "r²SCAN+rVV10 against HSE06": {"on_each_member's_sign": {"agree": 5, "disagree": 0, "too_close_to_tell": 2}, "on_each_pair's_order": {"agree": 21, "disagree": 0}, "mean_difference": -0.204, "mean_absolute_difference_as_percent_of_the_mean_size": 13.2, "mean_absolute_difference_in_changes_between_members_as_percent_of_their_mean_size": 8.1}, "rev-vdW-DF2 against HSE06": {"on_each_member's_sign": {"agree": 5, "disagree": 1, "too_close_to_tell": 1}, "on_each_pair's_order": {"agree": 20, "disagree": 0, "too_close_to_tell": 1}, "mean_difference": -0.329, "mean_absolute_difference_as_percent_of_the_mean_size": 19.1, "mean_absolute_difference_in_changes_between_members_as_percent_of_their_mean_size": 7.8}}}, {"quantity": "the (+1/0) level, in eV above the middle of each method's own gap", "methods_and_checks": ["Plane-wave DFT, of single defects or pairs in free-standing monolayers, in cells of 72 to 252 sites at Γ, with no spin–orbit coupling. Each charge's lowest shape and spin was searched for, and charged cells are corrected to a lone defect. HSE06, r²SCAN+rVV10 and rev-vdW-DF2 are relaxed on their own lattices. The screened hybrid, whose exact exchange follows the sheet's screening, is a single point on HSE06's structure. X_Y is X on a site of Y, v a vacancy, ad an adatom and i an interstitial. The levels missed their lab check, by about 15% of the gap against 12 that were measured on substrates, and ordered those no better than chance. HSE06's type of doping was right in 24 of 26 cases. No formation energy was checked against a measurement."], "members": [{"member": "Re_Mo–O_S in MoS₂", "note": "HSE06's gap is 2.22 eV.", "HSE06": 0.38, "screened hybrid": 0.41, "r²SCAN+rVV10": 0.32, "rev-vdW-DF2": 0.33}, {"member": "Re_W–O_Se in WSe₂", "note": "HSE06's gap is 2.08 eV.", "HSE06": 0.02, "screened hybrid": 0.05, "r²SCAN+rVV10": 0.05, "rev-vdW-DF2": 0.08}, {"member": "Re_Mo–O_Se in MoSe₂", "note": "HSE06's gap is 1.98 eV.", "HSE06": 0.14, "screened hybrid": 0.2, "r²SCAN+rVV10": 0.17, "rev-vdW-DF2": 0.2}, {"member": "Re_Mo–O_Te in MoTe₂", "note": "HSE06's gap is 1.57 eV.", "HSE06": -0.15, "screened hybrid": -0.07, "r²SCAN+rVV10": -0.08, "rev-vdW-DF2": 0.01}, {"member": "Re_B–O_N in h-BN", "note": "HSE06's gap is 5.67 eV. In HSE06 at the charges 0 and -1 the O is bonded only to the Re, so the pair's name fits poorly there.", "HSE06": -2.04, "screened hybrid": -1.6, "r²SCAN+rVV10": -2.48, "rev-vdW-DF2": -2.75}, {"member": "Re_Hf–O_S in HfS₂", "note": "HSE06's gap is 2.18 eV.", "HSE06": -0.89, "screened hybrid": -0.89, "r²SCAN+rVV10": -0.79, "rev-vdW-DF2": -0.51}, {"member": "Re_Pt–O_Se in PtSe₂", "note": "HSE06's gap is 1.98 eV. In HSE06 at the charges +1, 0 and -1 the O is bonded only to the Re, so the pair's name fits poorly there.", "HSE06": -0.57, "screened hybrid": -0.53, "r²SCAN+rVV10": -0.54, "rev-vdW-DF2": -0.46}], "agreement": {"margin": 0.1, "all methods": {"on_each_member's_sign": {"agree": 5, "disagree": 0, "too_close_to_tell": 2}, "on_each_pair's_order": {"agree": 19, "disagree": 0, "too_close_to_tell": 2}}, "screened hybrid against HSE06": {"on_each_member's_sign": {"agree": 5, "disagree": 0, "too_close_to_tell": 2}, "on_each_pair's_order": {"agree": 21, "disagree": 0}, "mean_difference": 0.0971, "mean_absolute_difference_as_percent_of_the_mean_size": 16.2, "mean_absolute_difference_in_changes_between_members_as_percent_of_their_mean_size": 14.6}, "r²SCAN+rVV10 against HSE06": {"on_each_member's_sign": {"agree": 5, "disagree": 0, "too_close_to_tell": 2}, "on_each_pair's_order": {"agree": 21, "disagree": 0}, "mean_difference": -0.0343, "mean_absolute_difference_as_percent_of_the_mean_size": 18.1, "mean_absolute_difference_in_changes_between_members_as_percent_of_their_mean_size": 19.0}, "rev-vdW-DF2 against HSE06": {"on_each_member's_sign": {"agree": 5, "disagree": 0, "too_close_to_tell": 2}, "on_each_pair's_order": {"agree": 19, "disagree": 0, "too_close_to_tell": 2}, "mean_difference": 0.00143, "mean_absolute_difference_as_percent_of_the_mean_size": 36.5, "mean_absolute_difference_in_changes_between_members_as_percent_of_their_mean_size": 37.7}}}, {"quantity": "the (0/-1) level, in eV above the middle of each method's own gap", "methods_and_checks": ["Plane-wave DFT, of single defects or pairs in free-standing monolayers, in cells of 72 to 252 sites at Γ, with no spin–orbit coupling. Each charge's lowest shape and spin was searched for, and charged cells are corrected to a lone defect. HSE06, r²SCAN+rVV10 and rev-vdW-DF2 are relaxed on their own lattices. The screened hybrid, whose exact exchange follows the sheet's screening, is a single point on HSE06's structure. X_Y is X on a site of Y, v a vacancy, ad an adatom and i an interstitial. The levels missed their lab check, by about 15% of the gap against 12 that were measured on substrates, and ordered those no better than chance. HSE06's type of doping was right in 24 of 26 cases. No formation energy was checked against a measurement."], "members": [{"member": "Re_Mo–O_S in MoS₂", "note": "HSE06's gap is 2.22 eV. The defect overlaps its images, so this value depends on the cell's size.", "HSE06": 1.33, "screened hybrid": 1.32}, {"member": "Re_W–O_Se in WSe₂", "note": "HSE06's gap is 2.08 eV.", "HSE06": 0.94, "screened hybrid": 0.98, "r²SCAN+rVV10": 0.93, "rev-vdW-DF2": 0.84}, {"member": "Re_Mo–O_Se in MoSe₂", "note": "HSE06's gap is 1.98 eV. In the screened hybrid the perfect sheet's own level for trapped electrons is deeper than this one or within 0.2 eV of it, so in this step the defect holds them little better, if at all.", "HSE06": 1.05, "screened hybrid": 1.09, "r²SCAN+rVV10": 0.99, "rev-vdW-DF2": 0.89}, {"member": "Re_Mo–O_Te in MoTe₂", "note": "HSE06's gap is 1.57 eV.", "HSE06": 0.6, "screened hybrid": 0.69, "r²SCAN+rVV10": 0.68, "rev-vdW-DF2": 0.61}, {"member": "Re_B–O_N in h-BN", "note": "HSE06's gap is 5.67 eV. In HSE06 at the charges 0 and -1 the O is bonded only to the Re, so the pair's name fits poorly there.", "HSE06": 1.12, "screened hybrid": 1.37, "r²SCAN+rVV10": 0.93, "rev-vdW-DF2": 0.93}, {"member": "Re_Hf–O_S in HfS₂", "note": "HSE06's gap is 2.18 eV.", "HSE06": 0.82, "screened hybrid": 0.81, "r²SCAN+rVV10": 0.71, "rev-vdW-DF2": 0.46}, {"member": "Re_Pt–O_Se in PtSe₂", "note": "HSE06's gap is 1.98 eV. In HSE06 at the charges +1, 0 and -1 the O is bonded only to the Re, so the pair's name fits poorly there.", "HSE06": 0.22, "screened hybrid": 0.28, "r²SCAN+rVV10": 0.32, "rev-vdW-DF2": 0.42}], "agreement": {"margin": 0.1, "all methods": {"on_each_member's_sign": {"agree": 7, "disagree": 0}, "on_each_pair's_order": {"agree": 15, "disagree": 1, "too_close_to_tell": 5}}, "screened hybrid against HSE06": {"on_each_member's_sign": {"agree": 7, "disagree": 0}, "on_each_pair's_order": {"agree": 19, "disagree": 0, "too_close_to_tell": 2}, "mean_difference": 0.0657, "mean_absolute_difference_as_percent_of_the_mean_size": 8.2, "mean_absolute_difference_in_changes_between_members_as_percent_of_their_mean_size": 21.7}, "r²SCAN+rVV10 against HSE06": {"on_each_member's_sign": {"agree": 6, "disagree": 0}, "on_each_pair's_order": {"agree": 11, "disagree": 0, "too_close_to_tell": 4}, "mean_difference": -0.0317, "mean_absolute_difference_as_percent_of_the_mean_size": 11.6, "mean_absolute_difference_in_changes_between_members_as_percent_of_their_mean_size": 34.7}, "rev-vdW-DF2 against HSE06": {"on_each_member's_sign": {"agree": 6, "disagree": 0}, "on_each_pair's_order": {"agree": 10, "disagree": 1, "too_close_to_tell": 4}, "mean_difference": -0.1, "mean_absolute_difference_as_percent_of_the_mean_size": 21.5, "mean_absolute_difference_in_changes_between_members_as_percent_of_their_mean_size": 58.0}}}]}